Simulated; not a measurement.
{"formula": "Pr3WO6Cl3", "space_group": "P6_3/m", "property": "band gap", "method": {"name": "HSE06, without phonons or spin–orbit coupling, but for the values that name the coupling", "program": "our DFT code"}, "notes": ["Real 4f levels can lie within the gap, and absorb light below it.", "The remaining notes are on the crystal's structure and ground state.", "Pr is calculated as trivalent, with its 4f electrons held in the core, so their moment and levels are left out. Its PAW file is pslibrary's, regenerated with an added f projector that was set by agreement with VASP.", "Pr's filled 4f level can really lie above the anions' bands, and narrow the gap greatly. Pr₂O₃'s measured optical gap is 3.9 eV (quoted by Boust et al., arXiv:2110.00400), while in our test HSE06 gave 5.3 with Pr's 4f shell frozen.", "The ground state's values with spin–orbit coupling are our DFT code's without it, plus the changes that VASP finds in r²SCAN, since our DFT code can't add it with our PAW files that hold 4f electrons in the core."], "values": {"band_gap_eV": 4.51, "gap_type": "direct", "valence_top_at": "Γ", "conduction_bottom_at": "Γ", "least_direct_gap_eV": 4.51, "band_gap_with_spin_orbit_eV": 4.49, "least_direct_gap_with_spin_orbit_eV": 4.49}, "measured": ["Measured: optical gap 3.34 eV (powder, diffuse reflectance)."], "structure": {"cell": {"a": 9.366, "c": 5.401}, "sites": [["Pr", "6h", 0.4045, 0.0905, 0.25], ["W", "2c", "1/3", "2/3", 0.25], ["O", "12i", 0.1624, 0.5255, 0.0211], ["Cl", "6h", 0.0478, 0.8073, 0.25]], "relaxed_in": "r²SCAN", "starting_structure": "a calculated one from the Materials Project"}, "ground_state": {"method": "r²SCAN", "program": "our DFT code", "energy_above_hull_meV_per_atom": 0, "band_gap_eV": 3.47, "band_gap_with_spin_orbit_eV": 3.45, "magnetic_order_without_4f_moments": "none"}, "notes_on_the_results": {"notes": ["The gap with spin–orbit coupling is HSE06's, less the 0.02 eV that the coupling takes from the gap in VASP's r²SCAN on this structure. That is only an estimate. The least direct gap with it is estimated in the same way. The coupling can't be added in our DFT code, since our PAW files with 4f electrons in the core are only scalar-relativistic."], "on_the_method": {"known_error": "In our tests on 35 oxides of early transition metals to which it gave over 4 eV, HSE06's gap was always wider than the measured one, mostly an edge of absorption, by 1.0 eV on average."}}, "run_times": {"this_property": ["Our DFT code, HSE06 single point with band energies (26 atoms, 16 k-points, bands at 3 k-points): 2.2 min on 16 vCPUs (AMD EPYC)."]}}